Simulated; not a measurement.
{"material": "P4/mmm FeNi(100) on R-3m Y₂C(0001)", "family": "joints between two conductors", "design": {"substrate": "Y2C", "film": "FeNi", "fit": 1}, "method": "One abrupt interface between two stoichiometric slabs in vacuum, at 0 K, with the film strained to the substrate. Indices are on the axes of each space group's standard setting. Each crystal was relaxed beforehand in r²SCAN+rVV10 in VASP. The learned potential PET-MAD ranked its faces and endings, and with D3 chose the arrangement, and but for magnetic metals and some other magnets set the film's thinning and inner displacements and each slab's far face, which DFT holds as they are. r²SCAN+rVV10 in our DFT code (PAW, 480 eV, dipole correction) relaxed up to 6 Å on each side of the interface, and the same atoms of each slab alone, for up to three pairs of endings. The values are those of the pair with the highest work of separation less the cost of its two cuts, which is the potential's less what the bare slabs gain in DFT.", "check_against_measurements": {"summary": "The works were compared with published values for 30 pairs. The 6 pairs of solid elements, whose values rest on estimated surface energies, were 0.27 J/m² off (root mean square), but the 24 of a metal on a carbide, nitride or boride, mostly measured as liquid drops and then raised by 28% (the median by which the solid metals' calculated surface energies exceed their liquids' measured surface tensions), were 1.3 J/m² too high on average, and their differences hardly beat predicting none (1.15 against 1.26 J/m²). The work functions of 41 faces, nearly all of elements, were 0.31 eV off, and 0.11 eV too low on average. Works between other compounds, and the distance, are unchecked. About a fifth of the library was added after this comparison: most of its magnets, ordered alloys and semimetals, every crystal of over 24 atoms, and those with Pr, Nd or a noble gas.", "properties": {"work of separation": {"bar": "missed, with an error in a change of 1.18 J/m², against a bar of 0.45 and 1.44 for predicting no change", "least_change_taken_as_resolved": "1.45 J/m²"}, "contact potential": {"bar": "missed, with an error in a change of 0.41 eV, against a bar of 0.30 and 0.82 for predicting no change", "least_change_taken_as_resolved": "0.45 eV"}}}, "warnings": ["r²SCAN often makes a magnetic metal's moments too large, as it may FeNi's.", "Nothing tests how far the two crystals would react in time, or whether this interface could be grown. Other faces, endings or oxygen contents can give very different values."], "substrate": {"formula": "Y2C", "space_group": "R-3m", "lattice_lengths_A": [3.61, 3.61, 18.305], "face": "(0001)", "cells_in_the_ending": 1, "outer_planes_before_relaxing": "Y, C at 1.3 Å, Y at 2.7 Å", "on_the_relaxed_bare_face": "each element's outermost atom lies at a depth of 0.0 Å for Y and 1.2 Å for C", "bare_work_function_eV": 4.03}, "film": {"formula": "FeNi", "space_group": "P4/mmm", "lattice_lengths_A": [2.498, 2.498, 3.536], "face": "(100)", "cells_in_the_ending": 1, "outer_planes_before_relaxing": "Ni, Fe at 1.2 Å, Ni at 2.5 Å", "on_the_relaxed_bare_face": "each element's outermost atom lies at a depth of 0.0 Å for Ni and 1.1 Å for Fe", "note": "The lattice lengths are the unstrained crystal's, and the bare levels the strained film's.", "bare_work_function_eV": 4.44}, "fit": "5 cells of FeNi(100) on 4 of Y₂C(0001), with [001] along [1-210], in 45.1 Å² and 74 atoms; the film is strained by +2.1% and +0.1% in the plane and −1.2% along its normal", "values": {"work_of_separation_J_per_m2": 3.35, "shortest_distance_across_A": 2.57, "contact_potential_eV": 0.41}, "standard_errors": {}, "definitions": {"work_of_separation_J_per_m2": "The energy to part the interface into two relaxed slabs, with the film still strained.", "shortest_distance_across_A": "The shortest distance between an atom of the substrate and one of the film.", "contact_potential_eV": "The film's work function less the substrate's, on the bare faces that join."}, "search": ["the learned potential PET-MAD, with D3's dispersion, relaxed 32 placings of 2 pairs of endings, and has a work of separation of 3.46 J/m² for this one", "Y₂C ends, before relaxing and in one cell of its face, in Y, C at 1.3 Å, Y at 2.7 Å", "FeNi ends, before relaxing and in one cell of its face, in Ni, Fe at 1.2 Å, Ni at 2.5 Å", "FeNi's (100) is (110) on the fcc-like axes that are often used for it", "the potential has no spin, and was given Cr in place of Fe", "in the search, magnetic FeNi kept its bulk's structure throughout"], "other_endings": ["in the same DFT with FeNi ending in Fe, Ni at 1.2 Å, Fe at 2.5 Å, which ranks 0.60 J/m² behind: contact potential −0.07 eV and work of separation 2.70 J/m², with a bare work function of 3.95 eV for FeNi and Fe–Y nearest across (its joined cell's furthest atom, of Fe, moved 0.26 Å)"], "bonding": "shortest distance across 2.57 Å (Ni–Y, the film's atom first); contacts within 1.17 times their covalent radii and 0.7 Å of both atoms' shortest: Ni–Y 22.1 per nm² at 2.57–3.42 Å, Fe–Y 2.2 per nm² at 3.30 Å", "magnetism": ["bulk FeNi is ferromagnetic, with 2.9 µB on Fe and 0.7 µB on Ni and 3.5 µB for each formula unit, which came lowest from 10 collinear starts in VASP's r²SCAN before it was relaxed, by 135 meV for each magnetic atom; longer and non-collinear orders weren't tried, and the real crystal's may differ", "in our DFT code's spheres, which differ from VASP's, its magnetic atoms nearest the interface have 0.6 µB on Ni, against 0.9 µB on Ni at the bare face; inside the slab they have 2.9 to 3.0 µB on Fe and 0.8 µB on Ni", "with spins started as in the bulk, the joined cell has 90.6 µB, and its parts 91.1"], "moments_of_the_structures_atoms_bohr_magnetons": [0.03, -0.01, 0.04, 0.0, 0.02, -0.05, 0.01, -0.01, 0.05, 0.01, 0.01, -0.06, 0.03, -0.01, 0.04, 0.0, 0.02, -0.05, 0.01, -0.01, 0.05, 0.0, 0.02, -0.08, 3.19, 0.78, 2.93, 0.76, 2.95, 0.75, 2.97, 0.78, 3.02, 0.62, 3.2, 0.79, 2.93, 0.76, 2.95, 0.76, 2.97, 0.74, 2.98, 0.63, 3.2, 0.79, 2.93, 0.77, 2.95, 0.76, 2.98, 0.75, 3.06, 0.64, 3.19, 0.78, 2.93, 0.76, 2.94, 0.75, 2.96, 0.77, 2.98, 0.65, 3.19, 0.78, 2.93, 0.76, 2.94, 0.76, 2.95, 0.76, 2.97, 0.58], "structure": {"cell_A": [[3.61, 0.0, 0.0], [0.0, 12.506, 0.0], [0.0, 0.0, 35.84]], "symbols": "Y C Y Y C Y Y C Y Y C Y Y C Y Y C Y Y C Y Y C Y Fe Ni Fe Ni Fe Ni Fe Ni Fe Ni Fe Ni Fe Ni Fe Ni Fe Ni Fe Ni Fe Ni Fe Ni Fe Ni Fe Ni Fe Ni Fe Ni Fe Ni Fe Ni Fe Ni Fe Ni Fe Ni Fe Ni Fe Ni Fe Ni Fe Ni", "substrate_atoms": 24, "positions_from_the_learned_potential_A": [[0.02, 2.1, 6.81], [1.82, 1.06, 8.11], [0.02, 0.01, 9.49], [1.82, 1.04, 12.96], [0.03, 0.01, 14.21], [3.55, 2.04, 15.63], [1.82, 5.22, 6.81], [0.01, 4.18, 8.11], [1.82, 3.14, 9.49], [0.03, 4.19, 13.01], [1.8, 3.13, 14.26], [1.97, 5.19, 15.78], [0.02, 8.35, 6.81], [1.82, 7.31, 8.11], [0.02, 6.27, 9.49], [1.82, 7.29, 12.96], [0.03, 6.28, 14.22], [3.55, 8.39, 15.58], [1.82, 11.48, 6.81], [0.01, 10.44, 8.11], [1.82, 9.39, 9.49], [0.0, 10.46, 12.96], [1.78, 9.42, 14.21], [1.9, 11.47, 15.76], [2.35, 9.2, 29.03], [0.55, 7.95, 27.8], [2.35, 9.2, 26.56], [0.55, 7.95, 25.33], [2.35, 9.2, 24.09], [0.55, 7.95, 22.86], [2.35, 9.2, 21.63], [0.55, 7.95, 20.39], [2.35, 9.2, 19.16], [0.55, 7.95, 17.93], [2.35, 11.71, 29.03], [0.55, 10.45, 27.8], [2.35, 11.71, 26.56], [0.55, 10.45, 25.33], [2.35, 11.71, 24.09], [0.55, 10.45, 22.86], [2.35, 11.71, 21.63], [0.55, 10.45, 20.39], [2.35, 11.71, 19.16], [0.55, 10.45, 17.93], [2.35, 1.7, 29.03], [0.55, 0.45, 27.8], [2.35, 1.7, 26.56], [0.55, 0.45, 25.33], [2.35, 1.7, 24.09], [0.55, 0.45, 22.86], [2.35, 1.7, 21.63], [0.55, 0.45, 20.39], [2.35, 1.7, 19.16], [0.55, 0.45, 17.93], [2.35, 4.2, 29.03], [0.55, 2.95, 27.8], [2.35, 4.2, 26.56], [0.55, 2.95, 25.33], [2.35, 4.2, 24.09], [0.55, 2.95, 22.86], [2.35, 4.2, 21.63], [0.55, 2.95, 20.39], [2.35, 4.2, 19.16], [0.55, 2.95, 17.93], [2.35, 6.7, 29.03], [0.55, 5.45, 27.8], [2.35, 6.7, 26.56], [0.55, 5.45, 25.33], [2.35, 6.7, 24.09], [0.55, 5.45, 22.86], [2.35, 6.7, 21.63], [0.55, 5.45, 20.39], [2.35, 6.7, 19.16], [0.55, 5.45, 17.93]], "relaxed_positions_A": [[0.02, 2.1, 6.81], [1.82, 1.06, 8.11], [0.02, 0.01, 9.49], [1.83, 1.06, 12.96], [0.03, 0.03, 14.21], [3.59, 2.07, 15.63], [1.82, 5.22, 6.81], [0.01, 4.18, 8.11], [1.82, 3.14, 9.49], [0.04, 4.21, 13.02], [1.82, 3.14, 14.27], [1.95, 5.22, 15.77], [0.02, 8.35, 6.81], [1.82, 7.31, 8.11], [0.02, 6.27, 9.49], [1.83, 7.3, 12.99], [0.04, 6.29, 14.26], [3.58, 8.41, 15.62], [1.82, 11.48, 6.81], [0.01, 10.44, 8.11], [1.82, 9.39, 9.49], [0.03, 10.46, 12.97], [1.82, 9.4, 14.23], [1.92, 11.49, 15.74], [2.34, 9.2, 29.02], [0.54, 7.95, 27.78], [2.34, 9.2, 26.55], [0.54, 7.95, 25.32], [2.34, 9.2, 24.08], [0.54, 7.96, 22.85], [2.34, 9.21, 21.6], [0.53, 7.97, 20.41], [2.34, 9.21, 19.01], [0.59, 7.86, 18.05], [2.34, 11.7, 29.02], [0.54, 10.45, 27.78], [2.34, 11.7, 26.55], [0.54, 10.45, 25.32], [2.34, 11.7, 24.08], [0.54, 10.46, 22.83], [2.35, 11.7, 21.58], [0.54, 10.46, 20.35], [2.34, 11.69, 19.01], [0.49, 10.4, 17.88], [2.34, 1.7, 29.02], [0.54, 0.45, 27.78], [2.34, 1.7, 26.55], [0.54, 0.45, 25.32], [2.34, 1.7, 24.08], [0.54, 0.44, 22.83], [2.34, 1.69, 21.58], [0.54, 0.45, 20.35], [2.35, 1.67, 18.97], [0.54, 0.42, 17.9], [2.34, 4.2, 29.02], [0.54, 2.95, 27.78], [2.34, 4.2, 26.55], [0.54, 2.95, 25.32], [2.34, 4.2, 24.08], [0.54, 2.94, 22.84], [2.35, 4.19, 21.61], [0.54, 2.92, 20.38], [2.34, 4.2, 19.06], [0.56, 3.06, 17.99], [2.34, 6.7, 29.02], [0.54, 5.45, 27.78], [2.34, 6.7, 26.55], [0.54, 5.45, 25.32], [2.34, 6.7, 24.08], [0.54, 5.45, 22.85], [2.34, 6.7, 21.62], [0.55, 5.44, 20.4], [2.35, 6.69, 19.08], [0.46, 5.46, 17.99]], "largest_force_eV_per_A": 0.043}, "run_times": ["structure search with the learned potential PET-MAD and D3 (74 atoms): 69 s on 16 vCPUs (Intel Xeon).", "r²SCAN+rVV10 relaxation of a slab in our DFT code, 4 runs (50 to 74 atoms): 151 to 3,143 s each on 16 vCPUs (AMD EPYC).", "r²SCAN+rVV10 single point of a slab in our DFT code, 2 runs (74 atoms): 598 to 608 s each on 60 vCPUs (AMD EPYC, Intel Xeon).", "r²SCAN+rVV10 relaxation of a slab in our DFT code (24 atoms): 107 s on 16 vCPUs (AMD EPYC).", "r²SCAN+rVV10 single point of a slab in our DFT code (24 atoms): 46 s on 16 vCPUs (AMD EPYC).", "r²SCAN+rVV10 single point of a slab in our DFT code, 2 runs (50 atoms): 92 to 105 s each on 16 vCPUs (AMD EPYC)."]}